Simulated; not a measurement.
{"material": "amorphous SiO₂/largely crystalline HfO₂ with an oxide layer of 50% Hg and 50% Mo", "family": "dipole layers between amorphous silica and largely crystalline hafnia", "design": {"dopant": "Mo", "codopant": "Hg", "share": 50}, "added_cations_1e14_per_cm2": {"Hg": 3.63, "Mo": 3.63}, "method": "Learned potentials made this structure. NEP89 quenched the two films, and PET-MAD relaxed them, and then, with every mass set to 25 u, melted the middle of the stack at 5000 K, held it at 3200 K for 4.5 ps, cooled it to 1400 K in 9 ps and then to 100 K, and relaxed it. r²SCAN at 500 eV (PAW, Γ point, dipole correction) then relaxed it for up to 12 steps, towards 0.12 eV/Å. Atoms tagged 0 stayed where the potentials put them, and those tagged 2 moved as one body. The undoped stacks' and crystalline oxides' values were calculated beforehand in the DFT code, with the same PAW files. A threshold shift is the vacuum step of a blank, which is the same stack with a layer of HfO₂, less this stack's.", "check_against_measurements": "This method missed its check: for six elements, differences between mean shifts were 0.32 V off, where 0.25 was allowed and predicting no change gives 0.44. That supports a large change's direction, and not its size. The other quantities are unchecked. No measured shift was compared for Hg. No measured shift was compared for Mo.", "limits": "There is no silicon channel, gate metal or fixed charge, and the layer was put at the interface by hand. The potentials have no explicit long-range electrostatics. PET-MAD's energies favour large dipoles more than r²SCAN's do, so it probably exaggerates differences between layers. The slab's free faces can set its gap. The melt's height is fixed by an assumed volume for each oxide, which the added thickness mostly repeats.", "note": "This is one small glass. Its step scatters from glass to glass by 0.6 to 1.2 V, depending on the layer, so only the mean of many is a prediction. A state's shares are as the DFT code divides it among the atoms, and another division would give other shares.", "zero_of_the_shifts": "The blank only adds HfO₂ to HfO₂, which should shift nothing, yet its vacuum step lies 0.26 ± 0.05 V from that of the stack with no layer, for an unknown cause. So the zero of these shifts is unsure by about that much, and those from the blank were mostly more negative than the measured ones.", "threshold_shift_of_all_cells_V": {"mean": -0.669, "standard_error": 0.073, "cells": 98, "mean_from_the_stack_with_no_layer": -0.416}, "r2SCAN": {"vacuum_step_hafnia_less_silica_eV": -3.112, "slab_gap_eV": 2.344, "highest_filled_state_shares": {"Si": 0.03, "O": 0.91, "Hf": 0.0, "Mo": 0.0, "Hg": 0.06}, "lowest_empty_state_shares": {"Si": 0.0, "O": 0.39, "Hf": 0.04, "Mo": 0.52, "Hg": 0.04}, "threshold_shift_V": 1.507, "largest_force_left_eV_per_angstrom": 0.091, "dopants": {"Hg": {"effective_coordination_number": 2.2, "oxygen_bond_angstrom": 2.054, "share_of_its_oxygens_on_Si": 0.75, "share_of_its_oxygens_on_Hf": 0.12}, "Mo": {"effective_coordination_number": 3.68, "oxygen_bond_angstrom": 1.768, "share_of_its_oxygens_on_Si": 0.12, "share_of_its_oxygens_on_Hf": 0.5}}, "Si_O_Si_bridges": 42, "oxygens_on_one_Si": 12, "O_O_bonds": 0}, "structure_from_the_learned_potentials": {"cell_angstrom": [10.5, 10.5, 30.0], "elements": "Si Si O O Si O O Si O Si Si Si O O O O Si Si O O O O Si O O O O O Si O Si O O O O O Si O Si O Si O O O O O O O O O Si O Si Si Si Si O Si O O O O O Si Si O O O O O O Si O Hf O Hf O O O O O O O O O Hf O Hf Hf O O O O O O Hf Hf O Hf Hf O O O O O O Hf Hf O Hf Hf Hf O O Hf O Hf O O Hf O Hf O O Hf Hf O Hf O O O O O O Hf O O O O Hf O Hf O O Mo O O O Mo Hg O O O O O O Hg O O O Mo Hg Mo O O Hg O O", "tags": "011000010001101000101101010110100101011010111000000101110001111011010101222121111121211212211212111121122221112122212222222212112221112211221111111111111111111111111111", "positions_angstrom": [[4.136, 7.156, 6.306], [1.285, 0.031, 11.391], [7.566, 1.652, 10.598], [8.192, 3.64, 8.625], [0.783, 10.255, 5.958], [3.46, 0.611, 8.991], [5.888, 6.121, 8.525], [5.178, 6.899, 11.901], [10.328, 5.417, 7.903], [1.398, 2.364, 6.452], [1.23, 7.497, 5.878], [7.676, 8.576, 12.788], [0.224, 9.416, 10.793], [1.045, 3.868, 6.028], [4.055, 2.42, 10.618], [9.166, 0.664, 8.824], [3.33, 0.616, 7.383], [4.938, 7.411, 8.922], [6.19, 8.056, 12.428], [4.761, 0.127, 6.844], [7.524, 10.219, 12.536], [6.685, 3.435, 13.303], [5.347, 4.935, 7.503], [5.458, 0.184, 10.814], [4.253, 4.158, 8.412], [8.212, 8.132, 14.211], [7.31, 9.97, 7.06], [7.408, 4.961, 18.292], [9.294, 8.719, 10.414], [4.71, 5.647, 6.187], [8.635, 2.252, 9.544], [0.608, 2.029, 7.833], [0.932, 1.259, 5.323], [1.284, 1.136, 10.239], [3.703, 7.352, 7.865], [1.993, 3.542, 9.347], [5.804, 9.42, 7.128], [3.394, 4.92, 11.03], [7.315, 4.662, 12.437], [8.168, 1.87, 6.678], [0.904, 2.388, 9.383], [9.794, 10.191, 6.555], [0.846, 0.448, 12.871], [7.897, 9.551, 10.15], [3.95, 6.794, 12.972], [0.265, 6.257, 5.434], [1.03, 7.616, 7.507], [5.348, 8.243, 6.06], [2.071, 10.156, 6.977], [5.714, 8.797, 8.632], [7.937, 3.423, 7.051], [10.03, 2.831, 10.089], [8.584, 0.428, 7.302], [3.968, 0.778, 10.513], [3.511, 3.787, 9.866], [7.375, 5.289, 16.687], [6.418, 3.913, 6.874], [10.377, 4.962, 6.341], [2.784, 7.264, 5.45], [4.578, 7.353, 10.474], [0.924, 6.327, 10.068], [8.184, 4.139, 11.205], [6.845, 3.944, 15.921], [0.256, 6.779, 8.672], [7.061, 0.157, 11.007], [8.825, 7.922, 11.777], [2.973, 2.084, 6.754], [9.49, 7.75, 9.124], [0.846, 8.879, 5.107], [4.889, 9.162, 19.236], [8.918, 4.305, 6.096], [7.014, 2.806, 14.752], [3.565, 0.371, 24.829], [10.185, 7.368, 23.365], [6.051, 2.119, 23.065], [8.631, 5.68, 20.719], [6.049, 5.618, 23.072], [4.399, 0.424, 21.099], [8.458, 2.131, 14.91], [9.916, 3.753, 21.222], [4.817, 5.491, 19.182], [1.811, 1.795, 19.733], [0.8, 9.117, 23.073], [7.548, 7.316, 20.345], [0.797, 5.619, 23.078], [0.815, 7.473, 19.746], [0.228, 0.055, 17.322], [2.272, 2.12, 24.457], [5.801, 0.58, 19.36], [8.813, 3.868, 24.834], [8.774, 2.124, 22.869], [0.761, 7.534, 17.627], [9.891, 0.405, 21.148], [3.527, 2.126, 22.873], [9.85, 2.176, 19.178], [10.184, 3.869, 23.362], [3.412, 2.341, 20.782], [6.227, 0.149, 17.448], [6.026, 3.931, 19.431], [8.53, 2.141, 20.712], [6.05, 9.118, 23.07], [9.835, 9.019, 19.278], [8.452, 8.757, 17.02], [3.525, 9.117, 22.876], [3.563, 3.868, 24.831], [8.771, 5.618, 22.877], [2.271, 5.617, 24.462], [3.567, 8.945, 20.796], [6.104, 6.383, 16.494], [0.46, 0.365, 19.336], [2.271, 9.117, 24.46], [0.664, 3.735, 19.532], [8.814, 0.371, 24.824], [8.812, 7.368, 24.835], [7.52, 9.117, 24.458], [9.937, 7.382, 21.301], [10.188, 0.369, 23.356], [6.372, 3.867, 24.883], [3.522, 5.618, 22.875], [7.522, 2.12, 24.454], [3.562, 7.368, 24.83], [4.938, 0.369, 23.359], [6.374, 0.37, 24.883], [1.122, 3.867, 24.889], [3.517, 5.727, 20.673], [7.52, 5.617, 24.46], [2.238, 7.354, 21.145], [9.585, 6.62, 14.378], [1.125, 0.37, 24.883], [1.122, 7.371, 24.893], [6.372, 7.369, 24.886], [2.219, 6.144, 19.007], [4.643, 2.299, 19.192], [1.88, 9.422, 19.728], [4.934, 3.868, 23.358], [8.774, 9.115, 22.875], [4.742, 3.906, 21.228], [10.18, 5.609, 19.434], [0.8, 2.12, 23.07], [4.935, 7.366, 23.359], [6.069, 5.55, 11.893], [8.502, 8.98, 20.799], [7.301, 0.087, 20.643], [2.227, 4.061, 20.762], [2.142, 5.099, 12.572], [1.361, 4.048, 17.629], [0.729, 5.887, 15.647], [1.185, 3.746, 12.151], [1.706, 5.747, 17.084], [9.821, 5.26, 10.83], [0.036, 8.492, 15.237], [4.73, 7.351, 21.269], [0.759, 6.259, 13.076], [3.598, 0.723, 16.635], [8.711, 5.912, 16.08], [4.991, 9.279, 15.253], [9.81, 1.31, 13.732], [7.43, 4.045, 20.876], [5.812, 1.697, 14.984], [7.132, 2.142, 19.247], [5.121, 0.317, 16.012], [4.897, 6.615, 14.781], [10.132, 8.893, 16.882], [8.339, 5.471, 13.398], [2.897, 4.564, 13.993], [5.542, 7.622, 18.047], [3.304, 5.927, 16.522], [2.943, 10.366, 11.433]]}, "structure_after_r2SCAN": {"cell_angstrom": [10.5, 10.5, 30.0], "elements": "Si Si O O Si O O Si O Si Si Si O O O O Si Si O O O O Si O O O O O Si O Si O O O O O Si O Si O Si O O O O O O O O O Si O Si Si Si Si O Si O O O O O Si Si O O O O O O Si O Hf O Hf O O O O O O O O O Hf O Hf Hf O O O O O O Hf Hf O Hf Hf O O O O O O Hf Hf O Hf Hf Hf O O Hf O Hf O O Hf O Hf O O Hf Hf O Hf O O O O O O Hf O O O O Hf O Hf O O Mo O O O Mo Hg O O O O O O Hg O O O Mo Hg Mo O O Hg O O", "tags": "011000010001101000101101010110100101011010111000000101110001111011010101222121111121211212211212111121122221112122212222222212112221112211221111111111111111111111111111", "positions_angstrom": [[4.136, 7.156, 6.306], [1.341, 0.012, 11.362], [7.588, 1.678, 10.585], [8.192, 3.64, 8.625], [0.783, 10.255, 5.958], [3.46, 0.611, 8.991], [5.888, 6.121, 8.525], [5.288, 6.946, 11.9], [10.328, 5.417, 7.903], [1.398, 2.364, 6.452], [1.23, 7.497, 5.878], [7.761, 8.659, 12.831], [0.3, 9.397, 10.743], [1.045, 3.868, 6.028], [4.088, 2.416, 10.609], [9.166, 0.664, 8.824], [3.33, 0.616, 7.383], [4.938, 7.411, 8.922], [6.287, 8.097, 12.473], [4.761, 0.127, 6.844], [7.576, 10.29, 12.555], [6.68, 3.647, 13.413], [5.347, 4.935, 7.503], [5.501, 0.188, 10.808], [4.253, 4.158, 8.412], [8.334, 8.275, 14.269], [7.31, 9.97, 7.06], [7.623, 5.088, 18.358], [9.345, 8.725, 10.43], [4.71, 5.647, 6.187], [8.658, 2.238, 9.511], [0.608, 2.029, 7.833], [0.932, 1.259, 5.323], [1.31, 1.154, 10.254], [3.703, 7.352, 7.865], [2.002, 3.548, 9.382], [5.804, 9.42, 7.128], [3.414, 4.89, 11.079], [7.403, 4.783, 12.489], [8.168, 1.87, 6.678], [0.917, 2.39, 9.38], [9.794, 10.191, 6.555], [0.876, 0.38, 12.852], [7.941, 9.555, 10.188], [4.121, 6.768, 13.034], [0.265, 6.257, 5.434], [1.03, 7.616, 7.507], [5.348, 8.243, 6.06], [2.071, 10.156, 6.977], [5.714, 8.797, 8.632], [7.937, 3.423, 7.051], [10.04, 2.818, 10.087], [8.584, 0.428, 7.302], [4.01, 0.776, 10.496], [3.529, 3.783, 9.87], [7.565, 5.396, 16.749], [6.418, 3.913, 6.874], [10.377, 4.962, 6.341], [2.784, 7.264, 5.45], [4.618, 7.378, 10.497], [0.976, 6.338, 10.049], [8.354, 4.128, 11.391], [7.016, 4.04, 16.026], [0.256, 6.779, 8.672], [7.102, 0.181, 11.015], [8.921, 7.992, 11.845], [2.973, 2.084, 6.754], [9.489, 7.731, 9.157], [0.846, 8.879, 5.107], [5.148, 9.295, 19.334], [8.918, 4.305, 6.096], [7.186, 2.974, 14.787], [3.828, 0.53, 24.962], [10.448, 7.527, 23.499], [6.314, 2.278, 23.199], [8.914, 5.835, 20.86], [6.311, 5.777, 23.206], [4.677, 0.572, 21.236], [8.697, 2.453, 14.814], [10.196, 3.906, 21.362], [5.077, 5.632, 19.301], [2.071, 1.936, 19.879], [1.062, 9.276, 23.206], [7.824, 7.463, 20.514], [1.06, 5.778, 23.212], [1.098, 7.641, 19.878], [0.412, 0.166, 17.441], [2.535, 2.278, 24.591], [6.071, 0.722, 19.473], [9.076, 4.026, 24.967], [9.037, 2.283, 23.003], [0.957, 7.672, 17.752], [10.172, 0.557, 21.28], [3.79, 2.285, 23.007], [10.113, 2.326, 19.305], [10.447, 4.028, 23.496], [3.685, 2.496, 20.9], [6.477, 0.331, 17.569], [6.294, 4.077, 19.535], [8.806, 2.292, 20.838], [6.312, 9.277, 23.203], [10.094, 9.168, 19.407], [8.606, 8.836, 17.21], [3.788, 9.276, 23.01], [3.826, 4.027, 24.965], [9.034, 5.777, 23.01], [2.534, 5.776, 24.595], [3.845, 9.101, 20.91], [6.304, 6.498, 16.547], [0.716, 0.509, 19.434], [2.533, 9.276, 24.594], [0.938, 3.878, 19.645], [9.076, 0.53, 24.957], [9.075, 7.527, 24.969], [7.782, 9.276, 24.591], [10.221, 7.541, 21.44], [10.45, 0.528, 23.49], [6.635, 4.026, 25.016], [3.785, 5.777, 23.009], [7.784, 2.278, 24.587], [3.825, 7.527, 24.964], [5.2, 0.528, 23.492], [6.637, 0.529, 25.017], [1.385, 4.026, 25.023], [3.782, 5.889, 20.776], [7.782, 5.776, 24.594], [2.511, 7.522, 21.288], [9.684, 6.741, 14.406], [1.387, 0.528, 25.017], [1.385, 7.53, 25.026], [6.634, 7.528, 25.019], [2.496, 6.342, 19.131], [4.904, 2.437, 19.312], [2.144, 9.579, 19.854], [5.197, 4.027, 23.491], [9.036, 9.274, 23.008], [5.015, 4.053, 21.361], [10.454, 5.755, 19.578], [1.062, 2.279, 23.203], [5.197, 7.525, 23.493], [6.212, 5.626, 11.782], [8.774, 9.125, 20.932], [7.576, 0.225, 20.759], [2.509, 4.216, 20.858], [2.215, 5.048, 12.643], [1.612, 4.248, 17.76], [0.927, 6.065, 15.748], [1.249, 3.687, 12.283], [1.911, 5.949, 17.165], [9.926, 5.255, 10.851], [0.124, 8.606, 15.369], [4.999, 7.51, 21.403], [0.842, 6.237, 13.147], [3.853, 0.746, 16.634], [8.903, 6.016, 16.141], [5.377, 9.307, 15.393], [9.943, 1.459, 13.648], [7.708, 4.211, 20.978], [6.11, 1.748, 15.049], [7.399, 2.284, 19.396], [5.414, 0.383, 16.08], [5.136, 6.639, 14.798], [10.279, 9.005, 17.016], [8.344, 5.659, 13.483], [2.995, 4.562, 14.068], [5.757, 7.762, 18.086], [3.497, 6.206, 16.608], [2.993, 10.36, 11.423]]}, "run_times": ["melt and quench of 2 cells with the learned potential PET-MAD, 64 runs (168 atoms): 3,523 to 6,731 s each on 4 vCPUs (AMD EPYC, Intel Xeon).", "r²SCAN relaxation, 121 runs (168 atoms): 166 to 1,417 s each on 16 vCPUs (AMD EPYC, Intel Xeon).", "HSE06 single point, 3 runs (168 atoms): 482 to 1,076 s each on 16 vCPUs (AMD EPYC, Intel Xeon)."]}